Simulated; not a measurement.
{"formula": "Li3CoMnO5", "space_group": "C2/m", "property": "magnetic ground state among collinear orders", "method": {"name": "r²SCAN+U (U = 2.3 eV on Co and 1.7 eV on Mn)", "program": "dft", "known_error": "On oxides and halides with a U in our tests, it told rightly whether a magnet has a net moment or is an antiferromagnet in 158 of 184, missed measured ordered moments by 0.3 μB on average, and gave an order to 10 of 11 that really have none. Its competing phases and elements may have used any of our builds. Put on one zero, their energies agreed within 0.13 meV per atom in nine of ten, but about one magnetic run in fifty ended in another state."}, "notes": ["The moments are spins alone, and a site's is that within a sphere whose radius is about 0.4 of its atom's shortest bond.", "In our tests on oxides, the gap in r²SCAN with a U missed measured ones by 0.5 eV on average, and was about as often too wide as too narrow."], "caution": "Some of these results are doubtful; see the notes after them.", "values": {"magnetic_order": "antiferromagnetic", "kind_of_order_is_decided_in_this_method": false, "net_moment_μB_per_formula_unit": 0.0, "site_moments_μB": {"Mn": [2.61, -2.61]}, "list_of_orders": [{"order": "the ground state's order (spins opposed in none of the Mn–Mn pairs at 2.81 Å, none at 4.89 Å and all at 4.98 Å)", "energy_meV_per_magnetic_atom": -0.4}, {"order": "spins opposed in none of the Mn–Mn pairs at 2.81 Å, 3/4 at 4.89 Å and none at 4.98 Å", "energy_meV_per_magnetic_atom": -0.2}, {"order": "spins opposed in none of the Mn–Mn pairs at 2.81 Å, 3/4 at 4.89 Å and all at 4.98 Å", "energy_meV_per_magnetic_atom": -0.1}, {"order": "spins opposed in none of the Mn–Mn pairs at 2.81 Å, half at 4.89 Å and all at 4.98 Å", "energy_meV_per_magnetic_atom": 0.0}, {"order": "parallel spins", "energy_meV_per_magnetic_atom": 0}, {"order": "spins opposed in all of the Mn–Mn pairs at 2.81 Å, none at 4.89 Å and all at 4.98 Å", "energy_meV_per_magnetic_atom": 3.0}]}, "structure": {"cell": {"a": 4.886, "b": 14.112, "c": 4.975, "beta": 108.9}, "sites": [["Li", "2a", 0, 0, 0], ["Li", "2d", 0, 0.5, 0.5], ["Li", "4g", 0, 0.199, 0], ["Li", "4g", 0, 0.4031, 0], ["Co", "4h", 0, 0.3006, 0.5], ["Mn", "4h", 0, 0.0996, 0.5], ["O", "4i", 0.2192, 0, 0.7283], ["O", "8j", 0.2415, 0.1988, 0.7188], ["O", "8j", 0.2475, 0.1065, 0.2759]], "relaxed_in": "r²SCAN+U (U = 2.3 eV on Co and 1.7 eV on Mn)", "starting_structure": "a calculated one from the Materials Project"}, "ground_state": {"method": "r²SCAN+U", "program": "dft", "energy_above_hull_meV_per_atom": 18}, "notes_on_the_results": {"notes": ["By their coarse meshes of k-points, the list's energies can be several meV off.", "The magnetic order is undecided, since the lowest states are too close to rank with confidence. One of them has a net moment of 3.0 μB per formula unit, and the values are for another. Spins are parallel out to 4.89 Å, and opposed in all of the Mn–Mn pairs at 4.98 Å and in none at 5.64 Å. The spins form alternating (001) layers, 4.7 Å apart.", "This is the lowest state found from 19 collinear starts. The list's distances and energies, per Mn, are from rougher runs with fewer k-points, on the structure relaxed from parallel spins. With the full k-points, and relaxed only where that promised a gain, this state lies 0.4 meV per Mn below parallel spins. Relaxing this order promised next to no gain, so its structure is the one to which the parallel start relaxed. The gap depends on the order: in r²SCAN+U and on the same k-points, another state, with a net moment of 3.0 μB per formula unit, has a gap that is 0.25 eV narrower. The list leaves out further states, from +0.4 up.", "A run that starts from free atoms' orbitals, with high parallel spins, ends instead in another insulating state. That lies 101 meV per atom above the lowest state that a search of the orbitals finds, with both on a starting guess that a learned potential had relaxed and DFT hadn't."]}}